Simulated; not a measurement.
{"formula": "Ge2W9O27", "space_group": "Cm", "property": "magnetic ground state among collinear orders", "method": {"name": "r²SCAN+U (U = 3 eV on W)", "program": "dft", "known_error": "On oxides and halides with a U in our tests, it told rightly whether a magnet has a net moment or is an antiferromagnet in 158 of 184, missed measured ordered moments by 0.3 μB on average, and gave an order to 10 of 11 that really have none. Its competing phases and elements may have used any of our builds. Put on one zero, their energies agreed within 0.13 meV per atom in nine of ten, but about one magnetic run in fifty ended in another state."}, "notes": ["The moments are spins alone, and a site's is that within a sphere whose radius is about 0.4 of its atom's shortest bond. That holds only a third to three quarters of a 4d or 5d ion's spin.", "A label such as W3 counts that element's sites, in the structure's order.", "The values with spin–orbit coupling rest on a further run, with no atom moved and the spins started along c. All the others leave it out.", "The polarisation is averaged over about 0.1 eV.", "The magnetic orders were compared without spin–orbit coupling, which is strong on W, and can change which is lowest.", "A U can give moments to a compound with one d electron that really has none, as it does the metal SrVO₃, and VO₂, whose ions really pair."], "caution": "Some of these results are doubtful; see the notes after them.", "values": {"magnetic_order": "ferrimagnetic", "kind_of_order_is_decided_in_this_method": false, "net_moment_μB_per_formula_unit": 0.13, "magnetisation_T": 0.003, "site_moments_μB": {"W3": 0.41, "W2": -0.38, "W4": -0.04, "W5": 0.06, "O3": 0.03, "O1": -0.04}, "spin_polarisation_at_fermi_level_percent": 3, "with_spin_orbit": {"sizes_of_spin_moments_μB": {"W": {"from": 0.0, "to": 0.45}}, "net_spin_moment_μB_per_formula_unit": 0.99}, "without_it_on_the_same_k_points": {"sizes_of_spin_moments_μB": {"W": {"from": 0.03, "to": 0.47}}, "net_spin_moment_μB_per_formula_unit": 1.34}, "list_of_orders": [{"order": "parallel spins (0.2 to 0.5 μB on W)", "energy_meV_per_magnetic_atom": 0}, {"order": "spins opposed in none of the W–W pairs at 3.78 Å, all at 3.82 Å and none at 7.45 Å (0.2 to 0.4 μB on W)", "energy_meV_per_magnetic_atom": 0.6}, {"order": "spins opposed in none of the W–W pairs at 3.78 Å, all at 3.82 Å and all at 7.45 Å", "energy_meV_per_magnetic_atom": 29}, {"order": "spins opposed in none of the W–W pairs at 3.82 Å and all at 7.45 Å", "energy_meV_per_magnetic_atom": 40}]}, "structure": {"cell": {"a": 7.523, "b": 12.853, "c": 11.351, "beta": 90}, "sites": [["Ge", "2a", 0, 0, 0], ["Ge", "2a", 0.2133, 0, 0.2858], ["W", "2a", 0.5964, 0, 0.6249], ["W", "2a", 0.6061, 0, 0.9569], ["W", "2a", 0.6165, 0, 0.2925], ["W", "4b", 0.3498, 0.2405, 0.9592], ["W", "4b", 0.3707, 0.2584, 0.2936], ["W", "4b", 0.3815, 0.2609, 0.6267], ["O", "2a", 0.6029, 0, 0.4558], ["O", "2a", 0.606, 0, 0.1257], ["O", "2a", 0.617, 0, 0.7954], ["O", "4b", 0.1105, 0.2203, 0.9606], ["O", "4b", 0.1124, 0.2204, 0.2922], ["O", "4b", 0.1163, 0.2122, 0.6268], ["O", "4b", 0.2899, 0.3946, 0.6228], ["O", "4b", 0.3007, 0.3943, 0.291], ["O", "4b", 0.3262, 0.403, 0.9665], ["O", "4b", 0.3614, 0.256, 0.7947], ["O", "4b", 0.3636, 0.2492, 0.126], ["O", "4b", 0.3665, 0.25, 0.4586], ["O", "4b", 0.3947, 0.0973, 0.2906], ["O", "4b", 0.4199, 0.1054, 0.9574], ["O", "4b", 0.4366, 0.109, 0.6292]], "relaxed_in": "r²SCAN+U (U = 3 eV on W)", "starting_structure": "a calculated one from the Materials Project"}, "ground_state": {"method": "r²SCAN+U", "program": "dft", "energy_above_hull_meV_per_atom": 55}, "notes_on_the_results": {"notes": ["By their coarse meshes of k-points, the list's energies can be several meV off.", "The crystal's relaxation began in space group C2/m with 38 atoms in the primitive cell, and didn't keep that symmetry.", "The magnetic order is undecided, since the lowest states are too close to rank with confidence. One of them has a net moment of 3.4 μB per formula unit, and the values are for another. Spins are opposed in all of the W2–W3 pairs at 3.81 Å. The pairs that O bridges at over 140° are W–O–W at 3.81 Å (178°), all opposed.", "This is the lowest state found from 16 collinear starts. The list's distances and energies, per magnetic atom, are from rougher runs with fewer k-points, on the structure relaxed from parallel spins. The order that ends lowest has all at 3.82 Å and none at 7.45 Å opposed. With the two compared states relaxed and with the full k-points, this state lies 3.0 meV per magnetic atom below parallel spins. The list leaves out further states, from +46 up. The atoms that count as magnetic here are 2/9 of the W.", "The electrons with a U may settle in several states, and this is the lowest that a search found in this cell.", "The ground state's Fermi level lies about 0.7 eV above a gap of about 0.3 eV, with 2 electrons between them for every 38 atoms.", "Its states at the Fermi level have no value with spin–orbit coupling, since the ground state and the further runs with it and without it don't all have the same net moment, which may or may not be the coupling's doing.", "The crystal comes out as a metal with its U, which suits insulators: a U favours moments, and an order of charges or orbitals that would open a gap can be missed."]}}